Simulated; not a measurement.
{"formula": "Al5C3N", "space_group": "P6_3/mmc", "property": "point defect", "of": {"defect": "interstitial H"}, "method": {"name": "HSE06 supercell at one k-point, with the atoms held where r²SCAN left them after a search in PBEsol, and corrected for its size", "program": "VASP 6.6.1, with our DFT code for the band gap and the permittivities, and pydefect 0.10.1 for the correction", "known_error": "Hydrogen's levels were 0.09 eV from measured ones on average in eight semiconductors."}, "notes": ["Charges from +1 to −1 were calculated, in a supercell of 126 atoms whose images lie 8.8 Å apart. There, at one mean-value k-point, away from Γ, VASP relaxed eleven defect structures with PBEsol, and then, with r²SCAN, the best at each charge that the defect held. A relaxation stops, often at its first step in the second functional, once it is predicted to gain under 4 meV more in the first or 8 meV in the second, and that gain is counted. One that runs out of steps may have up to 50 meV left. The size correction (after Kumagai and Oba) uses a static permittivity of 14 to 25 by axis.", "Only its likeliest places were calculated, so a lower one may have been missed. Only the nearest neighbours are listed, so longer bonds may be left out.", "The remaining notes are on the crystal's structure and ground state.", "A measured crystal that otherwise matches it is reported with a distortion to a lower symmetry, which the calculated one lacks.", "The gap in r²SCAN is typically 20 to 30% too narrow, by our tests."], "structure": {"cell": {"a": 3.328, "c": 20.806}, "sites": [["Al", "2c", "1/3", "2/3", 0.25], ["Al", "4e", 0, 0, 0.1541], ["Al", "4f", "1/3", "2/3", 0.0479], ["C", "2a", 0, 0, 0], ["C", "4f", "1/3", "2/3", 0.14], ["N", "2b", 0, 0, 0.25]], "relaxed_in": "r²SCAN", "starting_structure": "a measured one from the Crystallography Open Database"}, "values": {"host_band_gap_eV": 2.32, "stable_charges": [1, -1], "transition_levels": [{"charges": "+1/-1", "above_valence_band_eV": 1.66, "below_conduction_band_eV": 0.65}]}, "ground_state": {"method": "r²SCAN", "program": "our DFT code", "energy_above_hull_meV_per_atom": 47, "magnetic_order": "none"}, "notes_on_the_results": {"notes": ["VASP then ran HSE06 on two of the defect's structures and on the perfect cell, with the atoms held. Those are the states that were stable in r²SCAN or might become so, and the hybrid hasn't tested any other charge. The valence-band top is the perfect cell's highest level, moved by r²SCAN's step from its k-point to the true top, and the gap of 2.3 eV is HSE06's by our DFT code.", "As the Fermi level rises through the gap, the defect's charge goes from +1 to −1. (+1/−1) lies 1.66 eV above the valence-band top and 0.65 eV below the conduction-band bottom. It takes more than one electron at once (negative U), and there the charge 0 lies 0.64 eV higher by a hydrogen-like estimate.", "Counting from the valence-band top, the study from r²SCAN's energies, in the same gap, has (+1/−1) at 1.71 eV.", "At a charge of +1, it has 1 C at 1.12 Å. At a charge of −1, it has 3 Al at 1.78 Å.", "The remaining notes are on the crystal's structure and ground state.", "The crystal's relaxation began in space group P6_3mc with 18 atoms in the primitive cell, and ended within 0.03 Å of the higher symmetry of space group P6_3/mmc."]}, "run_times": {"this_property": ["Our DFT code, r²SCAN single point (18 atoms, 98 k-points): 6 s on 4 vCPUs (AMD EPYC).", "Our DFT code, HSE06 single point with band energies (18 atoms, 98 k-points, bands at 1 k-point): 44 s on 16 vCPUs (AMD EPYC).", "Our DFT code, r²SCAN single point with band energies (18 atoms, 162 k-points, bands at 4 k-points): 10 s on 4 vCPUs (AMD EPYC).", "Our DFT code, r²SCAN DFPT Γ-point phonons, permittivity and Born charges with their ground state (18 atoms, 128 k-points, further k-points of its own for the field's response): 25 s on 16 vCPUs (AMD EPYC).", "pydefect, finite-size charge corrections, 13 runs: 2 s each on 4 vCPUs (Intel Xeon), summing to 26 s.", "Its runs, timed or not, include those on the perfect crystal, and the semilocal search for the defect's structures."]}}